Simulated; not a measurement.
{"formula": "Pb0.629Cd0.371Se", "space_group": "Fm-3m", "property": "random alloy", "of": {"alloy": "Pb1-xCdxSe", "x": 0.371}, "method": {"name": "r²SCAN+rVV10 on a special quasirandom cell of 70 atoms, at 0 K and without the entropy of mixing; the gap is HSE06's without spin–orbit coupling, self-consistent on one k-point, plus what a dense mesh adds in the end members, and with degenerate band edges averaged", "program": "The DFT code, and icet 4.0 for the arrangement", "known_error": "In our tests on seven alloys with a gap and no moments, whose interaction parameters were between 0 and 0.25 eV, those lay 0.03 eV from measured or fitted values on average, usually above."}, "notes": ["The distances are means over each shared site's 6 nearest atoms.", "The formation energy is relative to hcp Cd, fcc Pb and trigonal Se.", "Our list of phases has no other structure of this formula, so none was compared."], "values": {"band_gap_eV": null, "end_members_gaps_in_this_structure_eV": {"PbSe": 0.72, "CdSe": 0.35}, "mixing_energy_meV_per_atom": 16.6, "interaction_parameter_eV_per_shared_site": 0.142, "formation_energy_eV_per_atom": -0.652, "density_g_per_cm3": 7.85, "volume_Å3_per_atom": 26.55, "volume_above_vegards_law_percent": 0.3, "mean_nearest_neighbour_distances_Å": {"Pb–Se": 3.04, "Cd–Se": 2.89}}, "structure": {"cell": {"a": 5.966}, "sites": [[{"Pb": 0.629, "Cd": 0.371}, "4a", 0, 0, 0], ["Se", "4b", 0.5, 0.5, 0.5]], "relaxed_in": "r²SCAN+rVV10", "starting_structure": "one between the relaxed PbSe and CdSe, both begun in the structure of PbSe, which is a measured one from the Crystallography Open Database"}, "ground_state": {"method": "r²SCAN+rVV10", "program": "dft", "energy_above_hull_meV_per_atom": 38}, "notes_on_the_results": {"notes": ["Its gap in HSE06 has no value. Taken as they stand, this cell's levels give 1.64 eV, but that is 1.1 eV above the line between the end members' gaps, and so small a cell probably lacks the clusters that would narrow it.", "Among measured and predicted phases the hull is of PbSe (Fm-3m) and CdSe (P6_3mc), and lies 21 meV per atom below the end members in this structure, from which the mixing energy is taken.", "The structure is the supercell's average, in PbSe's symmetry, and the atoms lie up to 0.29 Å from its sites. A learned potential took the relaxation's first steps, and DFT finished it."]}, "run_times": {"this_property": ["r²SCAN+rVV10 single point, 11 runs (2 atoms): from 2 s (6×6×6 k-mesh) to 8 s (11×11×11 k-mesh, spin-polarised, light settings) on 4 vCPUs, summing to 53 s.", "r²SCAN+rVV10 relaxation, 6 runs (2 atoms): from 3 s (9×9×9 k-mesh, 2 steps) to 17 s (9×9×9 k-mesh, 6 steps) on 4 vCPUs, summing to 62 s.", "r²SCAN+rVV10 relaxation (70 atoms, 2×2×2 k-mesh, 7 steps): 22 min on 16 vCPUs (AMD EPYC).", "r²SCAN+rVV10 single point with band energies, 7 runs (2 atoms): from 2 s (7×7×7 k-mesh, bands at 3 k-points) to 9 s (1,024 k-points, bands at 517 k-points) on 4 vCPUs (Intel Xeon), summing to 32 s.", "r²SCAN+rVV10 single point with band energies (70 atoms, 1 k-point, bands at 16 k-points): 12 min on 16 vCPUs (Intel Xeon).", "r²SCAN+rVV10+SOC single point with band energies, 3 runs (2 atoms): from 7 s (6×6×6 k-mesh, bands at 6 k-points) to 10 s (35 k-points, bands at 5 k-points) on 4 vCPUs, summing to 25 s.", "r²SCAN+rVV10+SOC single point with band energies (70 atoms, 1 k-point, bands at 2 k-points): 51 min on 16 vCPUs (AMD EPYC).", "The learned potential PET-MAD, first guess at the structure, which DFT may not use (2 atoms): 9 s on 4 vCPUs (AMD EPYC).", "The learned potential PET-MAD, relaxations of the shaken end members, with the choice of their supercell (70 atoms): 25 s on 4 vCPUs (Intel Xeon).", "HSE06 single point with band energies, 4 runs (2 atoms, bands at 5 k-points): from 11 s (7×7×7 k-mesh) to 46 s (6×6×6 k-mesh) on 16 vCPUs, summing to 86 s.", "icet and the learned potential PET-MAD, search for a special quasirandom structure, and its relaxation to start DFT from (70 atoms): 42 s on 4 vCPUs (Intel Xeon).", "HSE06 single point with unfolded bands (70 atoms, 1 k-point, bands at 2 k-points): 37 min on 16 vCPUs (Intel Xeon).", "Together these used 33 vCPU-hours.", "Of these, the runs added for a random alloy's supercell used 33 vCPU-hours.", "Its runs, timed or not, include those on its pure end members."]}}